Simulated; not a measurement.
{"material": "amorphous Sb₄₈Te₅₂", "family": "infrared chalcogenide glasses", "design": {"base": "Te", "second": "Sb", "second_percent": 48, "third": null, "third_percent": 0, "fourth": null, "fourth_percent": 0}, "nominal_atomic_percent": {"Sb": 48.0, "Te": 52.0}, "method": "One cell of this glass, which learned potentials quenched from the melt and DFT then relaxed. One cell's values scatter about the glass's. The melts were cooled under a load, which was chosen to bring six trial glasses near their measured densities. So fast a quench leaves more disorder than a real glass has, and the composition may really crystallise or unmix. VASP then calculated the cells in r²SCAN+rVV10 at one k-point, without spin. A cell counts as relaxed if no force is over 0.15 eV/Å. A learned potential proposes how the ions follow a strain or a field, and directions in which it slides are pinned. That can leave one cell's modulus a fifth too high. The moduli are Voigt's averages, an upper bound. Neighbours are counted within 0.4 Å of the sum of their covalent radii but not across four-membered rings, and their means are over the atoms. The mean bond length averages each kind of bond's median. The formation energy is from the elements' crystals and molecules, whose runs had their own cutoff and k-meshes, with no correction. The electrons' responses are plain r²SCAN's. The spectrum is of independent electrons on a finer mesh, with the empty bands raised by HSE06's shift. Tauc's line is fitted where α is 100,000 to 400,000 per cm. The index is at 1550 nm, from that spectrum alone. The index leaves out the defects' absorption, below the Tauc gap or under 0.25 eV in r²SCAN. A nearly gapless cell's index can be a fifth from the others'.", "check_against_measurements": {"summary": "Against measurements on chalcogenide films and glasses, this method's mean error, and its root-mean-square error in a change, were: density 3% low and 4% (32 cases, and 1 with no value); Young's modulus 14% low and 20% (32 cases); index 7% high and 11% (18 cases); dielectric constant κ 4% high and 24% (8 cases, and 2 with no value); Tauc gap 22% low and 29% (27 cases). Over amorphous materials of all sorts, they were 1% high and 2% for 50 bond lengths, and 1% high and 13% for 53 coordination numbers. Between like materials the Tauc gap did no better than predicting no change. There were too few cases to judge dielectric constant κ. No formation energy or thermal conductivity was compared.", "properties": {"density": {"bar": "met", "least_change_taken_as_resolved": "10%"}, "Young's modulus": {"bar": "missed, with an error in a change of 20%, against a bar of 13% and 44% for predicting no change", "least_change_taken_as_resolved": "22%"}, "refractive index": {"bar": "missed, with an error in a change of 11%, against a bar of 3.5% and 22% for predicting no change", "least_change_taken_as_resolved": "13%"}, "mean bond length": {"bar": "missed, with an error in a change of 2.7% among films, against a bar of 2% and 22% for predicting no change", "least_change_taken_as_resolved": "4%"}, "mean coordination number": {"bar": "missed, with an error in a change of 13% (15% among films), against a bar of 10% and 69% for predicting no change", "least_change_taken_as_resolved": "17%"}}, "failed": {"Tauc gap, between like materials": "an error in a change of 29%, against a bar of 9% and 24% for predicting no change"}}, "atoms_in_the_cell": {"Sb": 48, "Te": 52}, "density_g_per_cm3": 5.784, "youngs_modulus_gpa": 19.479, "mean_coordination": 2.7, "mean_bond_length_angstrom": 2.909, "formation_energy_ev_per_atom": 0.027, "bulk_modulus_gpa": 16.466, "shear_modulus_gpa": 7.476, "failures": [], "structure_from_the_learned_potential": {"cubic_cell_side_angstrom": 14.993, "positions_angstrom": {"Sb": [[5.186, 14.504, 12.915], [9.426, 10.378, 5.502], [6.132, 0.751, 2.133], [0.045, 7.855, 5.534], [6.649, 12.137, 7.589], [14.667, 9.475, 8.52], [12.351, 4.143, 0.459], [9.909, 14.417, 8.262], [1.158, 2.769, 7.796], [13.093, 13.78, 10.78], [1.597, 0.459, 6.01], [6.166, 12.88, 2.262], [9.674, 4.326, 8.581], [0.367, 11.553, 10.372], [8.878, 12.231, 0.638], [0.177, 1.018, 14.123], [8.671, 1.525, 14.125], [2.065, 7.75, 8.475], [4.179, 14.378, 6.664], [8.081, 10.357, 11.85], [13.185, 5.757, 7.845], [0.034, 6.143, 3.191], [7.739, 6.917, 1.557], [3.0, 2.456, 3.878], [2.045, 9.688, 4.593], [10.259, 6.358, 12.675], [14.153, 7.839, 10.91], [13.285, 11.711, 0.731], [12.061, 3.638, 3.724], [5.566, 6.915, 5.184], [2.712, 2.306, 10.702], [2.562, 10.864, 12.084], [1.626, 13.492, 3.393], [4.174, 8.745, 1.196], [0.847, 6.109, 14.327], [12.767, 9.058, 4.231], [4.142, 12.881, 0.181], [8.176, 9.643, 14.616], [1.444, 14.583, 8.856], [4.215, 4.43, 1.844], [5.483, 4.589, 6.953], [10.992, 10.288, 12.06], [6.156, 8.163, 8.98], [11.006, 13.35, 3.824], [9.036, 1.841, 5.082], [5.818, 4.113, 11.864], [11.976, 2.836, 11.768], [2.773, 12.118, 8.159]], "Te": [[0.09, 8.188, 1.062], [4.228, 12.546, 4.423], [0.217, 13.092, 14.07], [12.1, 1.409, 14.423], [5.47, 1.896, 10.168], [13.279, 5.527, 13.077], [9.019, 0.907, 1.9], [7.512, 13.799, 9.631], [10.554, 10.679, 2.472], [4.364, 9.121, 6.869], [2.657, 4.512, 6.18], [8.562, 10.196, 8.306], [0.429, 5.348, 9.501], [3.071, 8.263, 11.129], [14.367, 3.922, 5.364], [0.733, 11.74, 6.039], [5.529, 1.536, 4.833], [4.606, 5.696, 9.369], [11.494, 7.454, 9.962], [8.147, 13.416, 5.524], [7.805, 7.552, 11.606], [9.838, 4.585, 5.134], [4.651, 12.3, 10.719], [12.199, 6.423, 2.6], [5.244, 10.416, 14.068], [9.409, 4.669, 0.027], [11.671, 0.918, 5.379], [0.555, 3.859, 1.003], [12.268, 3.157, 8.661], [2.288, 14.907, 12.288], [13.397, 13.991, 2.401], [8.302, 1.933, 7.839], [1.517, 10.946, 1.979], [14.198, 10.137, 12.647], [6.328, 9.286, 2.945], [13.762, 14.416, 8.097], [11.948, 11.671, 5.933], [7.823, 6.747, 7.191], [11.396, 11.848, 9.558], [10.673, 0.38, 10.937], [3.142, 6.576, 3.339], [8.0, 13.787, 13.2], [5.913, 2.344, 14.241], [8.867, 3.824, 11.245], [10.874, 7.928, 5.932], [11.248, 12.622, 13.852], [6.731, 4.688, 3.209], [3.038, 4.09, 12.855], [2.763, 0.461, 1.569], [5.572, 6.582, 14.778], [14.559, 1.793, 11.429], [10.967, 8.521, 14.538]]}}, "structure_relaxed_by_dft": {"cubic_cell_side_angstrom": 15.302, "positions_angstrom": {"Sb": [[5.599, 14.97, 13.357], [9.646, 10.478, 5.699], [6.202, 0.863, 2.273], [0.033, 8.126, 5.447], [6.849, 12.399, 7.743], [14.869, 9.639, 8.883], [12.469, 4.177, 0.566], [10.147, 14.671, 8.501], [1.235, 2.706, 7.767], [13.27, 13.948, 11.044], [1.763, 0.257, 6.404], [6.3, 13.27, 2.413], [10.077, 4.485, 8.711], [0.177, 11.618, 10.883], [8.977, 12.549, 0.533], [0.183, 0.9, 14.387], [8.929, 1.875, 14.624], [1.977, 7.954, 8.658], [4.388, 14.37, 6.872], [8.306, 10.646, 12.089], [13.657, 5.574, 7.662], [0.149, 6.34, 3.16], [7.704, 6.934, 1.574], [3.191, 2.521, 4.163], [2.012, 10.037, 4.612], [10.308, 6.671, 12.847], [14.268, 7.937, 11.192], [13.492, 12.027, 0.737], [12.412, 3.381, 3.92], [5.752, 7.11, 5.293], [2.727, 2.161, 10.916], [2.777, 11.153, 12.159], [1.616, 13.819, 3.511], [4.289, 8.977, 1.148], [0.64, 5.966, 14.542], [12.928, 9.158, 4.255], [4.319, 13.39, 0.267], [8.227, 9.927, 14.865], [1.515, 14.593, 9.154], [4.145, 4.533, 2.141], [5.94, 4.816, 7.177], [11.243, 10.518, 12.332], [6.27, 8.402, 9.117], [11.215, 13.521, 3.862], [9.215, 1.781, 5.277], [5.868, 4.13, 11.951], [12.275, 2.891, 11.962], [2.813, 12.191, 8.171]], "Te": [[0.426, 8.195, 0.994], [4.241, 12.819, 4.465], [0.084, 13.342, 14.265], [12.135, 1.544, 14.552], [5.53, 1.875, 10.307], [13.293, 5.659, 13.476], [9.114, 0.965, 2.015], [7.696, 14.127, 9.773], [10.703, 11.055, 2.427], [4.578, 9.252, 6.87], [2.939, 4.466, 6.442], [8.758, 10.381, 8.431], [0.432, 5.56, 9.532], [3.062, 8.447, 11.284], [14.879, 3.957, 5.538], [0.614, 12.003, 6.059], [5.721, 1.523, 5.028], [4.784, 5.902, 9.498], [11.512, 7.939, 10.447], [8.395, 13.593, 5.688], [7.867, 7.852, 11.781], [10.064, 4.505, 4.901], [4.64, 12.537, 10.588], [12.565, 6.43, 2.819], [5.334, 10.837, 14.396], [9.443, 4.781, 15.271], [11.911, 0.955, 5.581], [0.23, 3.805, 0.963], [12.647, 3.147, 8.769], [2.506, 0.044, 12.849], [13.572, 14.317, 2.404], [8.609, 2.13, 8.062], [1.51, 11.328, 2.033], [14.589, 10.101, 13.113], [6.476, 9.392, 2.876], [14.141, 14.607, 8.418], [12.197, 11.778, 5.937], [8.039, 6.889, 7.46], [11.445, 12.2, 9.752], [10.926, 0.425, 11.145], [3.312, 6.815, 3.589], [8.322, 14.261, 13.431], [5.982, 2.332, 14.48], [9.165, 4.155, 11.351], [11.268, 8.136, 6.257], [11.411, 12.911, 14.225], [6.775, 4.687, 3.18], [3.031, 4.377, 12.614], [2.896, 0.482, 1.748], [5.561, 6.797, 15.052], [14.851, 1.666, 11.718], [11.064, 8.852, 14.756]]}}, "run_times": ["melt and quench on a learned NEP in LAMMPS, and an anneal on PET-MAD-S 1.6, 6 runs (100 atoms): 1,393 to 1,902 s each on 4 vCPUs (AMD EPYC).", "r²SCAN+rVV10 relaxation in VASP, 5 runs (100 atoms): 757 to 2,739 s each on 16 vCPUs (AMD EPYC).", "r²SCAN response to a field in VASP, 2 runs (100 atoms): 3,946 to 4,266 s each on 16 vCPUs (AMD EPYC).", "r²SCAN+rVV10 force constants in VASP, 2 runs (100 atoms): 602 to 1,017 s each on 16 vCPUs (AMD EPYC).", "r²SCAN+rVV10 elastic constants in VASP, 5 runs (100 atoms): 838 to 1,742 s each on 16 vCPUs (AMD EPYC, Intel Xeon).", "HSE06 levels in VASP, 3 runs (100 atoms): 186 to 257 s each on 16 vCPUs (AMD EPYC).", "r²SCAN optical spectrum in VASP, 3 runs (100 atoms): 931 to 998 s each on 16 vCPUs (AMD EPYC).", "r²SCAN response to a field in VASP, with no result: 12,854 s on 16 vCPUs (AMD EPYC)."]}